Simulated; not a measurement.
{"what": "The least recoil energy that knocks H off a surface, as in sputtering and in the ion step of plasma atomic layer etching", "surface": "Si₀.₅Ge₀.₅(100)-(2×1), with one H on each dimer atom", "kick": "It's given to the H atom, along the outward normal.", "series": "Other records change the material, its ending, the modifier, its coverage, the kicked atoms or the angle.", "method": "Born–Oppenheimer molecular dynamics in plane-wave PAW DFT, with r²SCAN in VASP, a cutoff of 400 eV and no dipole correction. It has a shifted 2×2 mesh, Gaussian smearing of 0.08 eV, whose free energy it follows, and the PAW files Ge, H and Si.", "search": "The kicked atoms are given one common velocity, and the rest start still, at 0 K. Velocity Verlet moves them on VASP's forces, with no thermostat and a time step that keeps each move under about 0.1 Å. As bonds stretch, the electrons are solved again from spin-polarised starts, and a lower state is taken. A trial near the threshold then goes back to about where that state became the lower. The energy that it still gains is added to the outward motion of the kicked atoms and their ligands. A trial ends once the leading atom has turned back, or has come clear, with whatever it carries, by 2.5 Å more than the covalent radii's sum and at least 4 Å, or by 0.8 Å less once it's over the whole slab and pulled by under 0.2 eV/Å. One that does neither in 1.6 ps or 700 steps, or that nears the slab's next image, counts as not leaving. One that is clear counts as leaving if it has energy to spare. That is its kinetic energy along the normal, less the binding that remains and the numerical drift of the total energy, of which a hot molecule, or one with atoms that weren't kicked, is charged only its rise's share. The binding comes from the slab and the fragment calculated apart, each neutral and as it stands. Kicks are tried until one that takes it off and one that doesn't lie within 6%. That assumes that a stronger kick never does less, which can fail where the atom runs into others or can take them with it. Where that seemed likely, a weaker kick was tried too.", "limits": "This is one site and one direction, and counts only the first flight. What leaves is taken to be neutral, and the electrons stay in their lowest state that was found. Their total spin is free to change, which a real flight may be too quick for, and would then cost more. There are no vibrations, which would spread the threshold, and no spin–orbit coupling, which would lower it for a heavy open-shell atom. It isn't the ion energy at which sputtering begins, since an ion passes on only part of its energy, and that has to be turned outwards.", "check_against_measurements": "Three thresholds in r²SCAN were checked against electron-beam damage. A threshold's largest part is the energy to free an atom, which was checked by 24 elements' cohesive energies, without zero-point or spin–orbit terms. In r²SCAN those are a mean of 0.36 eV (6%) off, and the differences between elements 0.51 eV (25%), of which 94% have the right sign. The three thresholds meet the marks that were set beforehand, and those differences miss theirs, of 20%. Neither check has a surface of this sort, so it's unchecked.", "slab": "Ge₂₈H₂₄Si₂₈, over 122 Å². The slab was cut from the bulk crystal, with 7 atomic layers and an H-capped back. The lowest 2 layers and their H are held. The alloy is one random arrangement, with each layer half Ge and every dimer Si–Ge, whereas Ge gathers at a real face. Its lattice is r²SCAN+rVV10's, from our DFT code. Its free atoms were relaxed in r²SCAN in VASP, to a largest force of 0.03 eV/Å.", "threshold_in_r²SCAN": {"eV": 3.61, "between_eV": [3.514, 3.707], "found": "as the middle of those two kicks, to within 2.7%", "the_H_leaves_just_above_it_as": "H", "ratio_to_the_frozen_removal_energy": 1.03}, "the_kicked_atoms": {"about": "In r²SCAN, before the kick. Bonds are judged by distance, up to 1.25 times the covalent radii's sum, but none is counted between a compound's cations, and only one for an H on a non-metal. Bader's charges scatter by about 0.1 e between like atoms, and divide a bond between the host's own atoms unreliably.", "kicked_mass_Da": 1.0, "depth_of_the_H_under_the_highest_atom_Å": 0.08, "bonds_to_the_rest_Å": {"H–Si": [1.49]}, "Bader_charges_e": {"the_kicked_H": -0.61, "mean_of_the_atoms_that_hold_it": {"Si": 0.91}}, "the_slab's_gap_on_these_k_points_eV": 1.71}, "frozen_removal_energy": {"about": "The energy to take the kicked atoms far away with every atom frozen, theirs and the slab's, as single points on the r²SCAN structure. The slab and the free atoms are each neutral, and each the lowest that a few starting spins led to. The other methods start from r²SCAN's electronic states, and only rVV10 has long-range dispersion. Nothing relaxes, so it's more than a desorption energy.", "eV": {"r²SCAN": 3.51, "r²SCAN+rVV10": 3.52, "PBEsol": 3.5, "RPBE": 3.34, "HSE06": 3.5}, "the_methods": "agree that it costs energy", "spread_eV": 0.18, "spread_%_of_r²SCAN's": 5.0, "moments_in_r²SCAN_μB": {"free H": 1, "the slab that is left": 1.0}}, "trials_in_r²SCAN": [{"kick_eV": 3.514, "outcome": "the H turned back", "after_fs": 41, "steps_calculated": 40, "highest_rise_Å": 2.25, "gained_by_changes_of_spin_state_eV": 0.02, "drift_of_the_total_energy_%_of_the_kick": 0.0}, {"kick_eV": 3.707, "outcome": "H leaves", "after_fs": 20, "steps_calculated": 33, "highest_rise_Å": 2.38, "kinetic_energy_along_the_normal_eV": 0.18, "binding_that_remains_eV": 0.09, "spare_eV": 0.09, "gained_by_changes_of_spin_state_eV": 0.02, "drift_of_the_total_energy_%_of_the_kick": 0.0}, {"kick_eV": 5.213, "outcome": "H leaves", "after_fs": 11, "steps_calculated": 31, "highest_rise_Å": 2.4, "kinetic_energy_along_the_normal_eV": 1.73, "binding_that_remains_eV": 0.08, "spare_eV": 1.65, "gained_by_changes_of_spin_state_eV": 0.03, "drift_of_the_total_energy_%_of_the_kick": 0.0}], "the_slowest_flight_that_left": {"about": "In r²SCAN, after the kick of 3.707 eV. The rise, the kinetic energy and the pull are along the normal, for the centre of mass of the kicked atoms with any ligands that hung on them, less any that have broken away. Their moment is that within the PAW spheres, which hold only part of it.", "columns": ["fs", "rise_Å", "kinetic_energy_eV", "the_cell's_potential_energy_eV", "pull_back_eV_per_Å", "moment_μB"], "rows": [[2.13, 0.53, 2.62, 1.08, 2.88, 0.0], [4.91, 1.05, 1.23, 2.44, 2.34, 0.0], [9.06, 1.56, 0.54, 3.09, 0.81, 0.32], [14.97, 2.06, 0.26, 3.36, 0.34, 0.36]], "hardest_pull_eV_per_Å": 2.88, "at_a_rise_of_Å": 0.53, "as_H_comes_clear": {"angle_from_the_normal_deg": 26, "kinetic_energy_of_its_sideways_motion_eV": 0.04, "kinetic_energy_of_the_slab_eV": 0.04, "largest_move_of_an_atom_of_the_slab_Å": 0.08}}, "least_energy_of_a_particle_that_could_give_the_kick": {"about": "By the kinematics of one elastic head-on collision, from the r²SCAN threshold. They hold only for one direct hit from behind the atom, as by an electron that has crossed a thin foil, and aren't thresholds for a plasma's ions.", "an_ion_eV": {"He": 5.62, "Ne": 19.9, "Ar": 37.6, "Kr": 76.9, "Xe": 119.0}, "an_electron_keV": 1.66}, "tests_of_the_method": {"The frozen removal energy in r²SCAN on a Γ-centred 3×3 mesh": {"eV": 3.51, "difference_eV": 0.0, "difference_%": 0.0}}, "structure": {"about": "In Å, with atoms counted from 0.", "cell": [[11.067, 0.0, 0.0], [0.0, 11.067, 0.0], [0.0, 0.0, 24.6]], "symbols": ["Si", "Si", "Ge", "Si", "Ge", "Si", "Ge", "Ge", "Ge", "Si", "Ge", "Si", "Si", "Si", "Ge", "Ge", "Si", "Ge", "Ge", "Si", "Ge", "Si", "Si", "Ge", "Si", "Ge", "Si", "Ge", "Si", "Ge", "Ge", "Si", "Ge", "Si", "Si", "Ge", "Si", "Ge", "Ge", "Si", "Ge", "Si", "Si", "Ge", "Ge", "Ge", "Si", "Si", "Si", "Ge", "Si", "Ge", "Si", "Ge", "Si", "Ge", "H", "H", "H", "H", "H", "H", "H", "H", "H", "H", "H", "H", "H", "H", "H", "H", "H", "H", "H", "H", "H", "H", "H", "H"], "positions": [[8.3, 5.533, 2.959], [0.0, 8.3, 2.959], [8.3, 0.0, 2.959], [0.0, 2.767, 2.959], [2.767, 5.533, 2.959], [5.533, 8.3, 2.959], [2.767, 0.0, 2.959], [5.533, 2.767, 2.959], [9.683, 4.15, 4.343], [1.383, 6.917, 4.343], [9.683, 9.683, 4.343], [1.383, 1.383, 4.343], [4.15, 4.15, 4.343], [6.917, 6.917, 4.343], [4.15, 9.683, 4.343], [6.917, 1.383, 4.343], [0.055, 5.512, 5.702], [2.754, 8.278, 5.742], [11.064, 0.047, 5.761], [2.722, 2.809, 5.672], [5.534, 5.534, 5.721], [8.256, 8.3, 5.685], [5.55, 11.046, 5.715], [8.334, 2.74, 5.787], [1.366, 4.125, 7.134], [4.163, 6.92, 7.224], [1.399, 9.705, 7.058], [4.115, 1.384, 6.985], [6.936, 4.166, 7.061], [9.664, 6.899, 6.986], [6.907, 9.665, 7.171], [9.717, 1.401, 7.233], [2.729, 5.491, 8.616], [5.537, 8.306, 8.647], [2.767, 11.056, 8.361], [5.536, 2.775, 8.365], [8.276, 5.544, 8.36], [11.053, 8.326, 8.363], [8.342, 11.059, 8.639], [0.038, 2.762, 8.582], [4.227, 4.078, 9.95], [6.988, 6.837, 9.846], [4.083, 9.777, 9.839], [6.827, 1.436, 9.937], [9.633, 4.238, 9.854], [1.286, 6.985, 9.929], [9.784, 9.611, 9.916], [1.457, 1.285, 9.824], [6.066, 5.081, 11.116], [8.8, 7.782, 11.122], [4.993, 0.453, 11.114], [7.776, 3.325, 11.162], [10.526, 6.05, 11.139], [2.265, 8.878, 11.125], [0.508, 10.594, 11.073], [3.258, 2.177, 11.147], [7.483, 4.721, 2.046], [9.133, 6.326, 2.044], [0.831, 9.102, 2.049], [10.237, 7.505, 2.044], [7.467, 10.225, 2.018], [9.121, 0.841, 2.006], [10.257, 1.954, 2.036], [0.807, 3.582, 2.037], [3.584, 6.371, 2.0], [1.93, 4.685, 2.029], [6.342, 9.119, 2.042], [4.724, 7.488, 2.036], [1.928, 10.234, 2.017], [3.598, 0.842, 2.015], [6.372, 3.599, 2.017], [4.704, 1.916, 2.021], [5.721, 5.489, 12.507], [8.372, 8.155, 12.558], [5.344, 0.043, 12.503], [8.187, 2.981, 12.611], [10.865, 5.653, 12.534], [2.665, 8.533, 12.577], [0.165, 11.002, 12.465], [2.829, 2.523, 12.589]], "held_atoms": [0, 1, 2, 3, 4, 5, 6, 7, 8, 9, 10, 11, 12, 13, 14, 15, 56, 57, 58, 59, 60, 61, 62, 63, 64, 65, 66, 67, 68, 69, 70, 71], "kicked_atoms": [76], "direction_of_the_kick": [0, 0, 1], "moves_of_over_0.2_Å_by_the_end_of_the_trial_at_3.707_eV": {"H 76": [-0.32, 0.37, 2.38]}}, "run_times": ["r²SCAN relaxation in VASP (80 atoms): 371 s on 32 vCPUs (AMD EPYC).", "single point in VASP (r²SCAN), 6 runs (79 to 80 atoms): 66 to 529 s each on 32 vCPUs (AMD EPYC, Intel Xeon).", "single points of a free atom or molecule in VASP, in several spin states (r²SCAN) (1 atoms): 19 s on 16 vCPUs (Intel Xeon).", "a leg of a r²SCAN trajectory in VASP, 3 runs (80 atoms): 2,674 to 3,190 s each on 32 vCPUs (AMD EPYC).", "single points in VASP (r²SCAN, r²SCAN+rVV10, PBEsol, RPBE), 2 runs (79 to 80 atoms): 171 to 273 s each on 32 vCPUs (AMD EPYC).", "single points of a free atom or molecule in VASP, in several spin states (r²SCAN, r²SCAN+rVV10, PBEsol, RPBE) (1 atoms): 44 s on 16 vCPUs (Intel Xeon).", "r²SCAN single point in VASP, with Bader's charges by critic2 (80 atoms): 160 s on 32 vCPUs (AMD EPYC).", "single points in VASP (r²SCAN, HSE06), 2 runs (79 to 80 atoms): 586 to 1,075 s each on 32 vCPUs (AMD EPYC, Intel Xeon).", "single points of a free atom or molecule in VASP, in several spin states (r²SCAN, HSE06) (1 atoms): 64 s on 16 vCPUs (AMD EPYC)."]}